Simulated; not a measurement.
{"formula": "Ca3Pd3Sn", "space_group": "Cmcm", "property": "plasma frequency and Fermi velocity", "method": {"name": "r²SCAN", "program": "The DFT code and BoltzTraP2 26.3.1", "known_error": "In our tests on 28 metals, its plasma frequencies missed the measured ones by 13% in the median and were mostly too high, most of all in the magnets Fe and FeSn, at 1.7 and 2.6 times the measured."}, "notes": ["BoltzTraP2 interpolated the bands from 808 irreducible k-points. The sums over the Fermi surface are at 300 K, without spin–orbit coupling. The plasma frequency is Drude's, unscreened. All electrons are taken to have one mean free path λ, which isn't calculated. Correlations that make electrons heavier are left out."], "values": {"plasma_frequency_eV": 3.34, "rms_fermi_velocity_1e5_m_per_s": 4.43, "resistivity_times_mean_free_path_1e-16_ohm_m2": 20.8, "lowest_plasma_frequency_eV": 2.35, "highest_plasma_frequency_eV": 3.92, "resistivity_times_mean_free_path_along_best_axis_1e-16_ohm_m2": 16.9, "resistivity_times_mean_free_path_along_worst_axis_1e-16_ohm_m2": 36.8}, "structure": {"cell": {"a": 4.363, "b": 10.694, "c": 13.974}, "sites": [["Ca", "4c", 0, 0.0125, 0.25], ["Ca", "8f", 0, 0.2924, 0.1042], ["Pd", "4c", 0, 0.7258, 0.25], ["Pd", "8f", 0, 0.419, 0.5935], ["Sn", "4a", 0, 0, 0]], "relaxed_in": "r²SCAN", "starting_structure": "a calculated one from the Alexandria database"}, "ground_state": {"method": "r²SCAN", "program": "dft", "energy_above_hull_meV_per_atom": 36, "magnetic_order": "none"}, "notes_on_the_results": {"notes": ["The plasma frequency is 3.92 eV along a, 3.54 along c and 2.35 along b, with a root mean square of 3.34. On their own k-mesh, these sums have 0.51 states per eV and atom at the Fermi level.", "The resistivity times λ is 16.9 × 10⁻¹⁶ Ω m² along a, 17.3 along c and 36.8 along b, with a harmonic mean of 20.8."]}, "run_times": {"this_property": ["r²SCAN single point with band energies, 7 runs (14 atoms, 180 k-points): from 12 s (bands at 134 k-points) to 66 s (bands at 808 k-points) on 16 vCPUs, summing to 3.5 min.", "BoltzTraP2, band interpolation and Boltzmann transport, 4 runs (14 atoms, 8 bands): from 4 s (60 irreducible k-points) to 6 s (808 irreducible k-points) on 4 vCPUs (AMD EPYC), summing to 19 s.", "Together these used 58 vCPU-minutes."]}}